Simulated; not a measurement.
{"formula": "Ba2RhPdGe", "space_group": "P4/nmm", "property": "plasma frequency and Fermi velocity", "method": {"name": "r²SCAN", "program": "The DFT code and BoltzTraP2 26.3.1", "known_error": "In our tests on 28 metals, its plasma frequencies missed the measured ones by 13% in the median and were mostly too high, most of all in the magnets Fe and FeSn, at 1.7 and 2.6 times the measured."}, "notes": ["BoltzTraP2 interpolated the bands from 198 irreducible k-points. The sums over the Fermi surface are at 300 K, without spin–orbit coupling. The plasma frequency is Drude's, unscreened. All electrons are taken to have one mean free path λ, which isn't calculated. Correlations that make electrons heavier are left out."], "values": {"plasma_frequency_eV": 2.27, "rms_fermi_velocity_1e5_m_per_s": 3.98, "resistivity_times_mean_free_path_1e-16_ohm_m2": 39.3, "lowest_plasma_frequency_eV": 1.23, "highest_plasma_frequency_eV": 2.64, "resistivity_times_mean_free_path_along_best_axis_1e-16_ohm_m2": 29.1, "resistivity_times_mean_free_path_along_worst_axis_1e-16_ohm_m2": 131}, "structure": {"origin_choice": 2, "cell": {"a": 4.356, "c": 15.471}, "sites": [["Ba", "2c", 0.25, 0.25, 0.1757], ["Ba", "2c", 0.25, 0.25, 0.5972], ["Rh", "2a", 0.75, 0.25, 0], ["Pd", "2c", 0.25, 0.25, 0.3829], ["Ge", "2c", 0.25, 0.25, 0.9215]], "relaxed_in": "r²SCAN", "starting_structure": "a calculated one from the Alexandria database"}, "ground_state": {"method": "r²SCAN", "program": "dft", "energy_above_hull_meV_per_atom": 52, "magnetic_order": "none"}, "notes_on_the_results": {"notes": ["The plasma frequency is 2.64 eV in the ab plane and 1.23 along c, with a root mean square of 2.27. On their own k-mesh, these sums have 0.36 states per eV and atom at the Fermi level.", "The resistivity times λ is 29.1 × 10⁻¹⁶ Ω m² in the ab plane and 131 along c, with a harmonic mean of 39.3."]}, "run_times": {"this_property": ["r²SCAN single point with band energies (10 atoms, 243 k-points, bands at 40 k-points): 22 s on 4 vCPUs (AMD EPYC).", "r²SCAN single point with band energies, 4 runs (10 atoms, 243 k-points): from 10 s (bands at 84 k-points) to 27 s (bands at 320 k-points) on 16 vCPUs, summing to 68 s.", "BoltzTraP2, band interpolation and Boltzmann transport, 3 runs (10 atoms, 4 bands): from 2 s (40 irreducible k-points) to 3 s (84 irreducible k-points) on 4 vCPUs (Intel Xeon), summing to 7 s.", "Together these used 20 vCPU-minutes."]}}